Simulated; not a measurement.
{"formula": "MgZn3", "space_group": "P6_3/mmc", "property": "electric field gradients and quadrupole couplings", "method": {"name": "r²SCAN", "program": "dft", "known_error": "In our tests on 74 crystals, 83 quadrupole couplings of various elements lay typically 10% from the measured ones, and within 25% four times in five, though small ones can be far off."}, "notes": ["The gradients are for atoms at rest. Vzz is the tensor's principal value of largest size. A coupling is the size of eQVzz/h, for the isotope's tabulated quadrupole moment Q (Stone, IAEA, INDC(NDS)-0833, 2021)."], "caution": "Some of these results are doubtful; see the notes after them.", "values": {"sites": {"Mg": {"Vzz_1e21_V_per_m2": -0.11, "asymmetry": 0.0, "isotope": "25Mg", "quadrupole_coupling_size_MHz": 0.526, "highest_NQR_line_MHz": 0.158}, "Zn": {"Vzz_1e21_V_per_m2": 1.64, "asymmetry": 0.57, "Vzz_axis": "at right angles to c", "isotope": "67Zn", "quadrupole_coupling_size_MHz": 4.85, "highest_NQR_line_MHz": 1.38}}}, "structure": {"cell": {"a": 5.738, "c": 4.37}, "sites": [["Mg", "2c", "1/3", "2/3", 0.25], ["Zn", "6h", 0.8402, 0.6804, 0.25]], "relaxed_in": "r²SCAN", "starting_structure": "a calculated one from the Materials Project"}, "ground_state": {"method": "r²SCAN", "program": "dft", "energy_above_hull_meV_per_atom": 69, "magnetic_order": "none"}, "notes_on_the_results": {"notes": ["At Mg, a coarser mesh of k-points may change the gradient by up to a quarter, or by 0.04 × 10²¹ V/m² where it is small.", "The remaining notes are on the crystal's structure and ground state.", "Another structure of this formula, one from Alexandria in space group R-3m, lies 45 meV per atom below the crystal."]}, "run_times": {"this_property": ["r²SCAN single point with electric field gradients (8 atoms, 3,724 k-points): 5 s on 16 vCPUs (AMD EPYC).", "r²SCAN single point with electric field gradients (8 atoms, 1,815 k-points): 11 s on 4 vCPUs (AMD EPYC).", "Together these used 2.1 vCPU-minutes."]}}